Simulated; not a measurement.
{"what": "Modifying a surface, as before an etch: OH replaced by Cl, on GaN(0001), with OH on three in four of the top Ga atoms and H₂O on the rest", "coverage": "6 exchanges in the cell, which is 5.7 per nm², or 1/2 for each (1×1) cell of the unreconstructed face", "series": "The coverage changes, through 1, 3, 6 and 9 in the cell.", "method": "Plane-wave PAW DFT in our DFT code, with a smooth cutoff centred on 570 eV, a Γ-centred 2×2 mesh, a dipole correction, and Gaussian smearing of 0.02 eV, extrapolated to zero. Slabs and gases were relaxed in r²SCAN+rVV10. RPBE, rev-vdW-DF2 and HSE06 are single points on the r²SCAN+rVV10 structures and lattice, and of those only rev-vdW-DF2 has dispersion. The cell keeps the untreated lattice, so a modified layer can be strained. Energies have no zero-point, thermal or spin–orbit terms, and none is a barrier. Each slab's energy had a search for lower electronic states, spin-polarised ones included (a lighter one in HSE06). Each gas is the lowest of a few shapes, in each functional's own lowest spin, which needn't be the measured ground state.", "starting_surface": "Ga₄₈H₂₄N₄₈O₁₂, over 104.9 Å². The slab was cut from the bulk crystal, with 4 bilayers, and H on three in four of the back's N atoms, which fills its bands. The lowest 2 bilayers and those H are held. The top's arrangement is the lowest in DFT of several that annealing with the learned potential PET-MAD-S proposed. The slab is undoped, so the field of the crystal's spontaneous polarisation isn't screened by carriers.", "search": "Basin hopping with short anneals, on the learned potentials PET-MAD-XS and PET-MAD-S (1.6), which have no spin, tried 6,543 structures, with the added atoms on the surface, in its bonds and beneath it. From the lowest, 200 more were tried on another learned potential. The lowest structures at a neighbouring coverage (after a further search) and with other added elements were also tried here, first on a learned potential. The structure shown was missed by this coverage's own search, and made from the lowest with another element in the added one's place. The surface's own atoms could move, but none was added or lost beyond the exchange, which fixes only the net composition. A structure didn't count if a molecule had come off (but for a hydride that hydrogen bonds hold), if two like added atoms had bonded, if one lay among the held atoms, or if it stood over 6 Å above the starting top. DFT calculated 26 of them and relaxed 26, with PET-MAD-S choosing the optimiser's steps. The lowest in this cell needn't be the real surface's form, nor one that it can reach.", "known_errors": "This surface's values haven't been checked against measurements. On elemental metals, r²SCAN+rVV10 overbound 14 measured adatoms by a mean 12% of their bonds (0.41 eV), and RPBE erred by 5%. Against nine measured enthalpies of reactions among main-group gases, the bare electronic energies were off by a mean 2% (0.16 eV) in r²SCAN+rVV10, 8% in RPBE, 5% in rev-vdW-DF2 and 2% in HSE06. Against four of tungsten's fluorides, which also lack spin–orbit coupling, r²SCAN+rVV10 overbound by a mean 7% (0.9 eV). Removal energies haven't been checked against measurements, and aren't etch rates. They can jump by several eV between coverages, with how well the hole heals. Of about 1,600 whose remaining atoms another calculation also reached, a fifth were over 10% lower with the rest in its lowest known form. RPBE's removal energies can be far below the others'. In one test each on Si, TiN and HfO₂, relaxing the slabs in RPBE at its own volume raised them by 1, 5 and 19% (up to 0.65 eV), which closed under a fifth of that difference. A second search, twice as hard and from another seed, ended over 0.05 eV a cell above or below the first in 3 of 78 plain overlayers, and in 33 of 76 rebuilt layers. Those 33 differed by a median 3% of the mean reaction energy (0.04 eV), and four by over 10%. On the same structures and one k-point, VASP differed from our DFT code by a mean 0.7% in both 173 reaction energies (0.01 eV) and 100 removal energies (0.03 eV). Lower structures can still have been missed. A rebuilt layer's shift of levels depends on the structure that its search ended in, which all the methods share. In 76 such layers a second search moved it by a mean 22% (0.24 eV) in r²SCAN+rVV10, and by up to 2 eV, with a change of sign. It moved 78 plain overlayers' shifts by a mean 4%, and seven of those by 0.05 to 0.5 eV.", "lowest_structure_in_r²SCAN+rVV10": "Back bonds broken in the cell, besides those of the atoms that were exchanged: 6. Added atoms that lie beneath a neighbour: 0. Atoms other than H, N, O, S and halogens that lie over 1.2 Å from the starting places that they best match: 2 Ga (up to 5.6 Å; 2 lifted by over 1.5 Å, and at most 2.6). New bonds to the starting surface's terminal groups aren't counted, though those can take part. The starting surface had 3 H₂O more.", "reaction_energies_eV (negative is downhill)": [{"reaction": "OH(surface) + HCl(g) → Cl(surface) + H₂O(g)", "mean_from_the_starting_surface": {"r²SCAN+rVV10": -0.51, "RPBE": -0.54, "rev-vdW-DF2": -0.47, "HSE06": -0.57}, "methods_on_its_sign": "they agree", "mean_from_3_to_6_in_the_cell": {"RPBE": -0.69, "rev-vdW-DF2": -0.42, "HSE06": -0.61}}, {"reaction": "OH(surface) + 1/2 Cl₂(g) → Cl(surface) + 1/2 O₂(g) + 1/2 H₂(g)", "mean_from_the_starting_surface": {"r²SCAN+rVV10": 1.01, "RPBE": 0.91, "rev-vdW-DF2": 1.09, "HSE06": 1.07}, "methods_on_its_sign": "they agree"}], "taking_off_an_atom": {"about": "The energy to take one atom of the surface into the gas, alone or with ligands from within 5 Å. PET-MAD-S ranked up to 12 unlike atoms that have enough within that reach, mostly with only their own and the nearest others, and DFT relaxed what the easiest of those left behind. That had no further search, so each value is an upper bound on its reaction's energy in this cell. A lone atom was taken from a modified site. Bonds and moves are net changes, since a like atom can drop into the hole. Only these products were tried.", "from_this_surface": [{"leaves_as": "GaCl₃(g)", "its_unpaired_electrons_in_r²SCAN+rVV10": 0, "energy_eV": {"RPBE": 4.04, "rev-vdW-DF2": 5.3, "HSE06": 5.32}, "methods_on_the_sign": "they agree", "bonds_cut": {"Ga–O": 3, "Ga–Cl": 2}, "net_bonds_gained_by_the_rest": {"Ga–O": 1}, "its_ligands": "It had 1 of its 3 ligands, and took 2 from other atoms.", "atoms_tried": 4, "largest_move_of_the_rest_Å": 2.57}]}, "the_modified_layer": {"about": "All in r²SCAN+rVV10, as means over each group. For the surface's own atoms, two numbers are the values before and after the modification. Bonds are judged by distance. A back bond joins two of the starting surface's atoms, other than H and terminal groups, and counts as broken once it's 25% longer or another atom has gone into it. ICOHP (more negative for a stronger covalent bond, and not a bond energy) and the bond order ICOBI come from our DFT code's own, still provisional projection, and compare only between bonds of the same elements. Bader's charges are left out where their basins are in doubt. Löwdin's depend on the projection, and show only trends.", "added_atoms": [{"atoms": "6 Cl, bonded to 1 Ga", "height_over_those_Å": 2.15, "Bader_charge_e": -0.61, "Löwdin_charge_e": -0.25, "Cl–Ga": {"length_Å": 2.167, "range_Å": [2.1, 2.21], "ICOHP_eV": -6.97, "ICOBI": 0.88}}], "lowest_and_highest_added_atom_over_the_starting_top_Å": [-0.17, 2.4], "mean_distance_to_the_nearest_like_added_atom_Å": {"Cl": 3.55}, "the_surface's_atoms": [{"atoms": "4 Ga, bonded to 1 Cl of the added atoms", "rise_Å": 0.06, "Bader_charge_e": [1.74, 1.67], "change_of_Löwdin_charge_e": -0.13, "back_bonds_an_atom": {"before": 3.0, "kept": 3.0}, "kept_back_bonds": {"to": "N", "length_Å": [1.934, 1.935], "ICOHP_eV": [-5.81, -5.68], "ICOBI": [0.677, 0.672]}}, {"atoms": "2 lifted Ga, bonded to 1 Cl of the added atoms", "rise_Å": 2.64, "Bader_charge_e": [1.74, 1.9], "change_of_Löwdin_charge_e": 0.13, "back_bonds_an_atom": {"before": 3.0, "kept": 0.0, "broken": 3.0}}], "broken_back_bonds_in_the_cell": 6}, "levels_eV": {"about": "The edges are the highest filled and lowest empty levels on the mesh, from the vacuum over the top face. The whole slab's are often states of its untreated back, so the upper half's take only levels with a third or more of their weight above about the starting slab's middle, and can jump by 1 eV or more as a level crosses that share. They are a thin slab's, which may be surface states, and aren't the bulk's ionisation energy or electron affinity.", "edges": {"r²SCAN+rVV10": {"before": {"whole_slab": [-6.54, -3.9], "upper_half": [-6.54, -3.06]}, "after": {"whole_slab": [-7.06, -4.79], "upper_half": [-7.06, -3.94]}}, "HSE06": {"before": {"whole_slab": [-7.14, -3.73], "upper_half": [-7.14, -2.93]}, "after": {"whole_slab": [-7.66, -4.6], "upper_half": [-7.66, -3.79]}}}, "rise_of_the_vacuum_level_over_the_held_atoms'_potential": {"rev-vdW-DF2": 0.85, "HSE06": 0.89}}, "other_structures": {"others_that_r²SCAN+rVV10_relaxed_to_within_0.01_to_0.2_eV_a_cell": 4, "some_with_other_sites_or_bonds (which needn't be the next lowest)": [{"r²SCAN+rVV10_energy_above_this_one_eV_a_cell": 0.25, "added_atoms": "6 Cl bonded to 1 Ga. Broken bonds of the surface's own: 3."}, {"r²SCAN+rVV10_energy_above_this_one_eV_a_cell": 0.68, "added_atoms": "6 Cl bonded to 1 Ga. Broken bonds of the surface's own: 0."}]}, "structure": {"about": "Relaxed in r²SCAN+rVV10, in Cartesian Å, and without its 81 deepest atoms.", "cell": [[11.006, 0.0, 0.0], [-5.503, 9.531, 0.0], [0.0, 0.0, 31.0]], "added": ["Cl 9.14 3.16 16.13", "Cl 5.46 3.00 16.12", "Cl 1.95 0.02 13.59", "Cl -0.64 7.61 13.58", "Cl 1.91 3.49 13.57", "Cl 4.25 8.12 13.56"], "others": ["Ga 8.98 3.13 14.04", "Ga 5.62 3.12 14.03", "H -3.89 7.00 13.68", "H 3.99 1.30 13.68", "H -1.10 5.41 13.67", "H 9.95 0.85 13.65", "H 5.71 5.36 13.35", "O 7.31 3.01 13.23", "O 4.97 4.66 13.21", "O 7.06 6.16 13.20", "O 9.88 1.71 13.20", "O 4.74 1.68 13.19", "O -1.21 4.57 13.18", "Ga 1.84 3.19 11.42", "Ga -0.84 7.93 11.40", "Ga -3.67 9.51 11.39", "Ga 4.55 7.86 11.39", "Ga 7.31 6.35 11.38", "Ga 4.57 4.79 11.34", "Ga 7.34 3.17 11.33", "Ga -0.91 1.58 11.32", "Ga -0.97 4.79 11.31", "Ga 4.53 1.58 11.30", "H 1.57 7.56 11.18", "H 1.39 5.51 11.05", "H 2.80 9.44 11.03", "H 6.68 0.72 11.00", "N 0.93 1.59 10.77", "N -1.84 9.50 10.77", "N 6.41 7.95 10.76", "N -1.86 6.38 10.75", "N 3.70 6.32 10.74", "N 3.65 3.18 10.74", "N 9.17 3.16 10.73", "N 6.44 4.73 10.72", "N 0.86 4.71 10.71", "N 0.88 8.13 10.70", "N 6.35 1.65 10.69", "N 3.76 9.52 10.69"]}, "run_times": ["r²SCAN+rVV10 relaxation of the starting surface in our DFT code, with other functionals' single points (132 atoms): 542 s on 16 vCPUs (AMD EPYC).", "r²SCAN+rVV10 relaxations of a gas in our DFT code, with other functionals' single points, 6 runs (2 to 4 atoms): 29 to 800 s each on 8 vCPUs (AMD EPYC).", "r²SCAN+rVV10 relaxations with the treatment undone, in our DFT code (132 atoms): 484 s on 16 vCPUs (Intel Xeon 6975P-C).", "HSE06 single points in our DFT code, from r²SCAN+rVV10's states (132 atoms): 793 s on 32 vCPUs (AMD EPYC).", "basin hopping on the learned potentials PET-MAD-XS and PET-MAD-S (1.6), 4 runs (126 atoms): 1,406 to 3,229 s each on 16 vCPUs (AMD EPYC, Intel Xeon).", "random changes to structures, with no calculation: 8 s on 4 vCPUs (Intel Xeon).", "relaxations with a learned potential, and not DFT, 5 runs (126 atoms): 2 to 26 s each on one shared H100.", "r²SCAN+rVV10 relaxations of a coverage's candidates in our DFT code, with other functionals' single points, 4 runs (126 atoms): 513 to 3,961 s each on 16 vCPUs (AMD EPYC, AMD EPYC 9755, Intel Xeon 6975P-C).", "r²SCAN+rVV10 relaxations of the surfaces that products leave behind, in our DFT code, with other functionals' single points (122 atoms): 1,258 s on 16 vCPUs (Intel Xeon).", "HSE06 single points in our DFT code, from r²SCAN+rVV10's states (126 atoms): 69 s on one H100."]}